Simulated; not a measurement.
{"formula": "Mg(H2PO2)2·6H2O", "space_group": "P4_2/nmc", "property": "refractive index and optical absorption", "method": {"name": "r²SCAN+rVV10 by independent particles, moved to HSE06's gap, without excitons, local fields, phonons or spin–orbit coupling", "program": "dft", "known_error": "In our tests on three crystals of molecules or rare-gas atoms the refractive index was 6 to 9% too high, partly because their relaxed cells are denser than the measured ones."}, "notes": ["The onsets rest on HSE06's gap, which is too narrow in such crystals, and leave out excitons, which lower a real edge and so take back much of that error, or reverse it. In our two tests, that gap lay 0.3 and 0.4 eV above the measured edge of absorption.", "The remaining notes are on the crystal's structure and ground state.", "In a crystal of molecules, the gap in r²SCAN+rVV10 was typically 35 to 45% narrower than by G₀W₀ in our tests."], "values": {"refractive_index_at_long_wavelengths": 1.5, "electronic_permittivity": 2.24, "refractive_index_at_589_nm": 1.51, "birefringence_at_long_wavelengths": 0.002, "birefringence_at_589_nm": 0.002, "abbe_number": 69, "onset_of_direct_absorption_at_1_per_μm_eV": 7.45, "onset_above_band_gap_eV": 0.14, "onset_of_direct_absorption_at_10_per_μm_eV": 7.88, "direct_absorption_at_589_nm_per_μm": 0, "efficiency_of_an_ideal_solar_cell_0.5_μm_thick_by_direct_absorption_percent": 0.0}, "structure": {"origin_choice": 2, "cell": {"a": 7.128, "c": 10.392}, "sites": [["Mg", "2a", 0.75, 0.25, 0.75], ["H", "8g", 0.25, 0.0942, 0.5767], ["H", "8g", 0.25, 0.6373, 0], ["H", "16h", 0.064, 0.0439, 0.8069], ["P", "4d", 0.25, 0.25, 0.4938], ["O", "4c", 0.75, 0.25, 0.5542], ["O", "8f", 0.0456, 0.9544, 0.25], ["O", "8g", 0.25, 0.0695, 0.9155]], "relaxed_in": "r²SCAN+rVV10", "starting_structure": "a measured one from the Crystallography Open Database"}, "ground_state": {"method": "r²SCAN+rVV10", "program": "dft", "energy_above_hull_meV_per_atom": 34, "magnetic_order": "none"}, "notes_on_the_results": {"notes": ["Every transition is moved up by 1.20 eV, which makes the least direct gap 7.42 eV, as in HSE06. The band gap in HSE06 is 7.31 eV, and without phonons nothing is absorbed between the two.", "The transition across r²SCAN+rVV10's least direct gap, at Γ, is forbidden or nearly so: its Kane energy 2|p|²/m is under 0.01 eV. The first transition at that point whose mean Kane energy is 1 eV or more lies 0.05 eV higher.", "Some polarisation reaches 1 per μm at 7.45 eV, and at 7.60 eV all of them do, a spread of 0.16 eV. By axis, it is first reached at 7.45 eV across c and 7.60 eV along c.", "Up to 14 eV, the mean ε₂, smoothed by 0.1 eV, has peaks of 1.5 at 9.0 eV, 1.8 at 9.8 eV and 1.9 at 10.8 eV."]}, "run_times": {"this_property": ["HSE06 single point with band energies (58 atoms, 18 k-points, bands at 4 k-points): 28 s on 16 vCPUs (AMD EPYC).", "r²SCAN+rVV10 single point with independent-particle optics (58 atoms, 36 k-points, 18-point k-mesh for the optics, 237 bands, k·p interpolation between the k-points): 31 s on 16 vCPUs (AMD EPYC).", "r²SCAN+rVV10 single point with independent-particle optics (58 atoms, 36 k-points, 1 k-point for the optics, 98 empty bands): 18 s on 16 vCPUs (AMD EPYC).", "Together these used 21 vCPU-minutes."]}}